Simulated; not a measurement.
{"formula": "BaMgIn", "space_group": "Imm2", "property": "magnetic ground state among collinear orders", "method": {"name": "r²SCAN", "program": "dft", "known_error": "On metals with no moment on V to Ni or in an f shell in our tests, it told rightly whether a magnet has a net moment or is an antiferromagnet in 4 of 7, gave moments to 7 of 18 that have no magnetic order, and made weak magnets' moments several times too large. Its competing phases and elements may have used any of our builds. Put on one zero, their energies agreed within 0.13 meV per atom in nine of ten, but about one magnetic run in fifty ended in another state."}, "notes": ["The moments are spins alone, and a site's is that within a sphere whose radius is about 0.4 of its atom's shortest bond.", "A label such as Ba2 counts that element's sites, in the structure's order.", "The polarisation is averaged over about 0.1 eV."], "caution": "Some of these results are doubtful; see the notes after them.", "values": {"magnetic_order": "ferromagnetic", "kind_of_order_is_decided_in_this_method": false, "net_moment_μB_per_formula_unit": 0.2, "magnetisation_T": 0.023, "site_moments_μB": {"Ba2": 0.06, "Mg": 0.05}, "spin_polarisation_at_fermi_level_percent": 55, "list_of_orders": [{"order": "parallel spins", "energy_meV_per_magnetic_atom": 0}, {"order": "no moments", "energy_meV_per_magnetic_atom": 6.8}]}, "structure": {"cell": {"a": 5.296, "b": 8.628, "c": 8.883}, "sites": [["Ba", "2a", 0, 0, 0], ["Ba", "2b", 0, 0.5, 0.0856], ["Mg", "4d", 0, 0.199, 0.3808], ["In", "4d", 0, 0.3131, 0.711]], "relaxed_in": "r²SCAN", "starting_structure": "a calculated one from the Open Quantum Materials Database"}, "ground_state": {"method": "r²SCAN", "program": "dft", "energy_above_hull_meV_per_atom": 33}, "notes_on_the_results": {"notes": ["By their coarse meshes of k-points, the list's energies can be several meV off.", "The crystal lies 33 meV per atom above another structure of this formula, one from Alexandria in space group P4/nmm.", "The magnetic order is undecided, since no order with opposed spins was tried. The values are for parallel spins. DFT often gives a metal weak moments that the real one lacks, so this one's may not be real.", "This is the lowest state found from two collinear starts. The list's distances and energies, per magnetic atom, are from rougher runs with fewer k-points, on the structure relaxed from parallel spins. With the two compared states relaxed and with the full k-points, the best other state lies 6.6 meV per magnetic atom higher. The atoms that count as magnetic here are half of the Ba and all of the Mg."]}}